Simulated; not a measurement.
{"material": "amorphous SiO₂/largely crystalline HfO₂ with an oxide layer of 50% Bi and 50% Sn, at 3.6×10¹⁴ cations/cm²", "family": "thinner and thicker dipole layers between amorphous silica and largely crystalline hafnia", "design": {"dopant": "Bi", "codopant": "Sn", "share": 50, "cations": 4}, "added_cations_1e14_per_cm2": {"Bi": 1.81, "Sn": 1.81}, "method": "Learned potentials made this structure. NEP89 quenched the two films, and PET-MAD relaxed them, and then, with every mass set to 25 u, melted the middle of the stack at 5000 K, held it at 3200 K for 4.5 ps, cooled it to 1400 K in 9 ps and then to 100 K, and relaxed it. r²SCAN at 500 eV (PAW, Γ point, dipole correction) then relaxed it for up to 12 steps, towards 0.12 eV/Å. Atoms tagged 0 stayed where the potentials put them, and those tagged 2 moved as one body. The undoped stacks' and crystalline oxides' values were calculated beforehand in the DFT code, with the same PAW files. A threshold shift is the vacuum step of a blank, which is the same stack with a layer of HfO₂, less this stack's. The blank's layer has as many cations as this one. What HSE06 adds to the blank is taken from a blank with eight. No cell was tested for whether bonds still join the silica to the hafnia.", "check_against_measurements": "At this dose the method failed its check. With La, Al and Y, mean shifts from the blank were 0.165 V off, where predicting no shift gives 0.166, though the three came out in the measured order. From the stack with no layer, which wasn't the check's zero, they were 0.05 V off. The measured values were interpolated or scaled from other doses, and the other elements and quantities are unchecked at this one. No measured shift was compared for Bi. No measured shift was compared for Sn.", "limits": "There is no silicon channel, gate metal or fixed charge, and the layer was put at the interface by hand. The potentials have no explicit long-range electrostatics. PET-MAD's energies favour large dipoles more than r²SCAN's do, so it probably exaggerates differences between layers. The slab's free faces can set its gap. The melt's height is fixed by an assumed volume for each oxide, which the added thickness mostly repeats.", "note": "This is one small glass. Its step scatters from glass to glass by 0.6 to 1.2 V, depending on the layer, so only the mean of many is a prediction. A state's shares are as the DFT code divides it among the atoms, and another division would give other shares.", "zero_of_the_shifts": "The blank only adds HfO₂ to HfO₂, which should shift nothing, yet its vacuum step lies 0.21 ± 0.05 V from that of the stack with no layer, for an unknown cause. So the zero of these shifts is unsure by about that much, and those from the blank were mostly more negative than the measured ones. This layer's mean shift is negative from the blank and positive from the stack with no layer, so the calculation doesn't show which way it moves a threshold.", "threshold_shift_of_all_cells_V": {"mean": -0.192, "standard_error": 0.061, "cells": 123, "mean_from_the_stack_with_no_layer": 0.01}, "r2SCAN": {"vacuum_step_hafnia_less_silica_eV": -1.083, "slab_gap_eV": 4.016, "highest_filled_state_shares": {"Si": 0.01, "O": 0.94, "Hf": 0.04, "Sn": 0.01, "Bi": 0.0}, "lowest_empty_state_shares": {"Si": 0.02, "O": 0.47, "Hf": 0.23, "Sn": 0.12, "Bi": 0.16}, "threshold_shift_V": -0.475, "largest_force_left_eV_per_angstrom": 0.111, "dopants": {"Bi": {"effective_coordination_number": 3.52, "oxygen_bond_angstrom": 2.188, "share_of_its_oxygens_on_Si": 0.62, "share_of_its_oxygens_on_Hf": 0.5}, "Sn": {"effective_coordination_number": 5.28, "oxygen_bond_angstrom": 2.023, "share_of_its_oxygens_on_Si": 0.18, "share_of_its_oxygens_on_Hf": 0.91}}, "Si_O_Si_bridges": 43, "oxygens_on_one_Si": 10, "O_O_bonds": 0}, "structure_from_the_learned_potentials": {"cell_angstrom": [10.5, 10.5, 28.0], "elements": "Si O Si O Si O Si Si O O O Si O Si O O O Si O O O O Si O Si O O O O Si O O O O O O Si Si Si Si Si O O O O O Si O O O O O O O O O Si O O O Si Si O O O Si O Si O O Si Si O O Hf Hf O O Hf O Hf O O O O Hf Hf O Hf O Hf O O Hf O O O O O Hf O Hf O O O O Hf O O O O Hf O O Hf O O Hf Hf O O Hf O Hf Hf O Hf O O O Hf O O O Hf O O O O O O Hf Hf O O O Sn Bi O O O O Sn Bi O", "tags": "01010000111111011111110110011001001011101000011110000010000101001101001012122112212112211222111221112121111122121111221112221212122122122212122211111111111", "positions_angstrom": [[3.743, 9.258, 7.316], [5.139, 3.563, 10.932], [0.996, 9.025, 6.475], [3.14, 1.871, 10.594], [5.669, 6.847, 7.482], [3.729, 0.395, 7.53], [1.188, 6.043, 6.155], [9.689, 3.949, 5.924], [7.33, 9.37, 12.91], [1.761, 6.92, 9.962], [5.068, 0.794, 14.845], [8.763, 1.405, 9.431], [2.996, 4.398, 9.588], [9.459, 5.758, 13.668], [6.398, 7.084, 8.907], [8.719, 7.149, 13.364], [6.043, 8.307, 15.331], [4.474, 5.765, 14.119], [0.422, 4.659, 9.912], [9.332, 0.236, 10.411], [3.048, 4.963, 14.575], [5.193, 5.448, 12.695], [3.985, 4.706, 6.277], [9.523, 4.837, 12.256], [3.575, 0.896, 14.204], [5.349, 4.508, 5.351], [6.988, 3.467, 7.185], [8.754, 2.71, 10.501], [1.022, 0.944, 11.912], [10.188, 5.199, 8.59], [9.614, 4.097, 7.551], [3.386, 10.484, 12.806], [8.946, 6.193, 8.874], [3.477, 3.138, 6.515], [0.53, 6.013, 14.177], [4.702, 2.614, 8.597], [6.112, 4.56, 11.726], [8.482, 8.406, 12.351], [3.968, 3.14, 9.933], [4.295, 1.884, 7.212], [8.76, 3.352, 12.056], [2.595, 9.152, 6.167], [4.532, 5.652, 7.527], [8.241, 4.316, 5.218], [0.747, 9.041, 8.085], [3.105, 2.258, 13.204], [1.865, 5.324, 10.335], [8.135, 7.812, 10.853], [9.927, 9.191, 12.317], [8.18, 1.117, 6.18], [0.695, 7.567, 5.808], [9.844, 1.242, 8.19], [0.072, 10.287, 5.986], [0.232, 5.026, 5.338], [1.293, 9.417, 10.494], [2.716, 5.594, 5.752], [6.854, 4.629, 6.033], [5.634, 1.477, 6.4], [7.288, 1.22, 8.591], [7.179, 3.613, 12.534], [9.772, 1.103, 6.538], [0.112, 10.213, 11.275], [5.046, 8.304, 6.98], [3.22, 8.6, 8.709], [7.055, 5.414, 10.723], [7.664, 6.635, 9.837], [6.85, 6.189, 6.543], [1.718, 8.421, 9.302], [0.929, 5.877, 7.766], [10.278, 2.436, 5.74], [2.637, 1.195, 11.968], [7.044, 1.832, 7.095], [1.289, 6.285, 16.992], [3.017, 3.02, 20.769], [5.455, 8.321, 17.217], [1.768, 6.512, 22.355], [5.871, 4.766, 22.779], [2.456, 0.853, 15.325], [2.908, 9.946, 18.72], [0.622, 4.763, 22.782], [1.769, 3.014, 22.355], [4.126, 1.285, 19.109], [8.266, 3.013, 20.769], [9.257, 6.465, 17.224], [6.834, 1.394, 18.7], [9.68, 8.262, 21.251], [7.018, 3.014, 22.356], [1.599, 4.74, 18.915], [2.719, 3.01, 18.554], [0.624, 8.263, 22.775], [4.431, 8.266, 21.251], [5.546, 10.016, 20.966], [4.114, 2.956, 17.136], [5.479, 4.581, 17.137], [9.519, 9.845, 17.126], [0.624, 1.264, 22.778], [8.265, 6.517, 20.768], [9.298, 2.513, 13.305], [1.602, 8.362, 18.601], [2.202, 7.048, 15.25], [3.065, 4.768, 22.727], [7.855, 6.528, 18.68], [0.294, 6.511, 20.966], [6.934, 8.407, 18.724], [4.14, 8.194, 19.138], [3.653, 7.067, 16.824], [8.13, 10.088, 18.562], [6.196, 6.455, 17.517], [0.296, 3.014, 20.965], [3.015, 10.014, 20.767], [6.696, 10.178, 16.942], [9.681, 4.762, 21.252], [8.738, 4.848, 14.774], [4.134, 4.865, 18.871], [0.09, 4.719, 17.498], [4.167, 10.024, 17.202], [8.316, 1.268, 22.727], [1.767, 10.013, 22.352], [0.002, 8.123, 17.359], [1.719, 1.032, 18.22], [5.468, 5.253, 15.267], [9.681, 1.265, 21.251], [5.873, 1.264, 22.78], [7.017, 6.515, 22.354], [8.113, 2.921, 15.087], [3.066, 8.264, 22.726], [2.789, 6.524, 18.597], [3.065, 1.266, 22.72], [6.991, 4.479, 18.56], [8.312, 4.766, 22.724], [4.431, 4.766, 21.252], [9.439, 4.65, 19.142], [8.316, 8.265, 22.727], [8.265, 10.016, 20.77], [5.356, 1.258, 17.3], [5.545, 3.015, 20.967], [3.016, 6.515, 20.768], [5.874, 8.267, 22.778], [1.34, 3.216, 16.918], [0.292, 10.013, 20.965], [9.186, 3.134, 16.85], [4.433, 1.264, 21.25], [7.019, 10.015, 22.356], [5.544, 6.516, 20.964], [8.006, 0.969, 14.956], [9.383, 8.237, 19.156], [6.771, 9.993, 14.724], [1.513, 4.028, 13.515], [2.152, 5.124, 11.897], [3.797, 7.242, 14.082], [9.389, 1.294, 19.127], [6.507, 2.897, 16.375], [8.193, 2.9, 18.705], [0.629, 1.172, 16.391], [1.141, 8.614, 15.735]]}, "structure_after_r2SCAN": {"cell_angstrom": [10.5, 10.5, 28.0], "elements": "Si O Si O Si O Si Si O O O Si O Si O O O Si O O O O Si O Si O O O O Si O O O O O O Si Si Si Si Si O O O O O Si O O O O O O O O O Si O O O Si Si O O O Si O Si O O Si Si O O Hf Hf O O Hf O Hf O O O O Hf Hf O Hf O Hf O O Hf O O O O O Hf O Hf O O O O Hf O O O O Hf O O Hf O O Hf Hf O O Hf O Hf Hf O Hf O O O Hf O O O Hf O O O O O O Hf Hf O O O Sn Bi O O O O Sn Bi O", "tags": "01010000111111011111110110011001001011101000011110000010000101001101001012122112212112211222111221112121111122121111221112221212122122122212122211111111111", "positions_angstrom": [[3.743, 9.258, 7.316], [5.057, 3.418, 10.956], [0.996, 9.025, 6.475], [2.945, 1.892, 10.371], [5.669, 6.847, 7.482], [3.729, 0.395, 7.53], [1.188, 6.043, 6.155], [9.689, 3.949, 5.924], [7.207, 9.315, 12.735], [1.758, 6.907, 9.977], [4.806, 0.728, 14.553], [8.735, 1.37, 9.399], [3.024, 4.451, 9.513], [9.422, 5.737, 13.499], [6.398, 7.084, 8.907], [8.57, 7.096, 13.35], [5.711, 8.242, 14.997], [4.326, 5.84, 13.834], [0.43, 4.634, 9.889], [9.201, 0.144, 10.35], [3.002, 4.962, 14.46], [5.068, 5.526, 12.409], [3.985, 4.706, 6.277], [9.36, 4.854, 12.091], [3.331, 0.828, 13.911], [5.349, 4.508, 5.351], [6.988, 3.467, 7.185], [8.704, 2.69, 10.42], [0.827, 0.979, 11.743], [10.188, 5.199, 8.59], [9.614, 4.097, 7.551], [3.183, 10.456, 12.492], [8.946, 6.193, 8.874], [3.477, 3.138, 6.515], [0.496, 6.106, 13.759], [4.702, 2.614, 8.597], [6.017, 4.52, 11.617], [8.393, 8.342, 12.304], [3.901, 3.139, 9.881], [4.295, 1.884, 7.212], [8.693, 3.347, 11.936], [2.595, 9.152, 6.167], [4.532, 5.652, 7.527], [8.241, 4.316, 5.218], [0.747, 9.041, 8.085], [2.949, 2.232, 12.968], [1.871, 5.302, 10.316], [8.107, 7.698, 10.836], [9.834, 9.141, 12.288], [8.18, 1.117, 6.18], [0.695, 7.567, 5.808], [9.844, 1.242, 8.19], [0.072, 10.287, 5.986], [0.232, 5.026, 5.338], [1.212, 9.377, 10.486], [2.716, 5.594, 5.752], [6.854, 4.629, 6.033], [5.634, 1.477, 6.4], [7.288, 1.22, 8.591], [7.098, 3.628, 12.521], [9.772, 1.103, 6.538], [-0.012, 10.157, 11.214], [5.046, 8.304, 6.98], [3.22, 8.6, 8.709], [7.004, 5.263, 10.572], [7.639, 6.556, 9.806], [6.85, 6.189, 6.543], [1.712, 8.403, 9.304], [0.929, 5.877, 7.766], [10.278, 2.436, 5.74], [2.439, 1.202, 11.722], [7.044, 1.832, 7.095], [0.859, 6.268, 16.498], [2.547, 2.953, 20.318], [5.054, 8.264, 16.877], [1.298, 6.445, 21.905], [5.402, 4.7, 22.329], [2.175, 0.783, 14.978], [2.463, 9.89, 18.273], [0.152, 4.696, 22.331], [1.299, 2.947, 21.905], [3.647, 1.224, 18.658], [7.797, 2.947, 20.319], [8.802, 6.462, 16.782], [6.383, 1.349, 18.304], [9.21, 8.195, 20.801], [6.549, 2.948, 21.905], [1.116, 4.666, 18.38], [2.244, 2.958, 18.064], [0.154, 8.196, 22.325], [3.961, 8.199, 20.8], [5.076, 9.949, 20.515], [3.69, 2.9, 16.692], [5.053, 4.539, 16.711], [9.099, 9.778, 16.646], [0.154, 1.198, 22.328], [7.796, 6.45, 20.318], [9.236, 2.492, 13.156], [1.167, 8.282, 18.209], [1.936, 7.152, 14.887], [2.595, 4.701, 22.277], [7.434, 6.454, 18.255], [-0.176, 6.444, 20.515], [6.526, 8.364, 18.329], [3.693, 8.147, 18.709], [3.285, 7.008, 16.454], [7.741, 10.031, 18.137], [5.718, 6.397, 17.225], [-0.173, 2.948, 20.515], [2.545, 9.947, 20.317], [6.336, 10.155, 16.555], [9.211, 4.696, 20.802], [8.993, 4.751, 14.711], [3.658, 4.786, 18.434], [-0.414, 4.673, 16.918], [3.786, 9.956, 16.799], [7.846, 1.201, 22.276], [1.298, 9.946, 21.902], [-0.402, 8.069, 16.943], [1.254, 0.964, 17.725], [5.419, 5.322, 14.897], [9.212, 1.198, 20.801], [5.403, 1.198, 22.33], [6.547, 6.448, 21.904], [7.743, 2.906, 14.724], [2.596, 8.198, 22.275], [2.321, 6.435, 18.171], [2.595, 1.199, 22.27], [6.542, 4.392, 18.107], [7.843, 4.699, 22.273], [3.961, 4.699, 20.802], [8.982, 4.612, 18.648], [7.846, 8.198, 22.277], [7.795, 9.949, 20.32], [4.929, 1.222, 16.898], [5.075, 2.948, 20.516], [2.546, 6.448, 20.318], [5.404, 8.2, 22.328], [0.911, 3.172, 16.339], [-0.178, 9.947, 20.515], [8.759, 2.975, 16.498], [3.963, 1.198, 20.799], [6.549, 9.948, 21.906], [5.075, 6.45, 20.514], [7.667, 0.997, 14.566], [8.967, 8.2, 18.706], [6.497, 9.935, 14.474], [1.451, 3.955, 13.523], [2.15, 4.95, 11.844], [3.542, 7.253, 13.697], [8.947, 1.212, 18.699], [6.095, 2.858, 15.943], [7.753, 2.826, 18.284], [0.224, 1.041, 15.854], [0.868, 8.707, 15.426]]}, "run_times": ["melt and quench of 2 cells with the learned potential PET-MAD, 64 runs (155 atoms): 1,879 to 5,284 s each on 4 vCPUs (AMD EPYC, Intel Xeon).", "r²SCAN relaxation, 128 runs (155 atoms): 81 to 1,087 s each on 16 vCPUs (AMD EPYC, Intel Xeon).", "HSE06 single point, 4 runs (155 atoms): 502 to 830 s each on 16 vCPUs (AMD EPYC, Intel Xeon)."]}